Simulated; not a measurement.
{"subject": "Segregation of S in place of Ru to the coincidence interface of RuAl(110) with Ti(0001)", "series": ["Guests in place of Ru at the coincidence interface of RuAl(110) with Ti(0001), in which the guest changes", "S in place of Ru at the interfaces of RuAl (CsCl type), in which the other material or the faces that meet changes"], "method": "Plane-wave PAW r²SCAN, at a cutoff of 450 eV, with no spin–orbit coupling, zero-point energy or entropy. The periodic cell has 192 sites and one guest for every 1.26 nm² of the interface, 9.9 Å from its images. Its size is fixed, and its second interface, whose atoms are held, is 12.8 Å away across the RuAl. The learned potential PET-MAD proposed forms at the interface from 85 starts. r²SCAN relaxed 8 of those forms, mostly the likeliest to be lowest. The perfect crystal, in a cell of 128 sites, was searched likewise. Throughout, the perfect crystal included, the guest replaces one Ru atom. It may prefer another sort of site, which isn't compared here. A guest beside a vacancy wasn't tried, and a large one may lie lower there. Nor was it tried on the sites of the Ti or inside that, where it may lie lower. Relaxations ran to 0.015 eV/Å, looser than the program's default, on 3 k-points with a Gaussian smearing of 0.25 eV. Each energy is a single point on 20 k-points, at a smearing of 0.15 eV, with a search for lower electronic states, extrapolated to no smearing. In those the program solves a few k-points and interpolates to the rest, which isn't its default, and the search's trials take a coarser mesh. The other cells' meshes are about as dense. The other methods are such single points on r²SCAN's lowest structures, scaled to their own volume of RuAl: PBEsol (360 eV, lengths × 0.9975) and RPBE (360 eV, lengths × 1.0131). Neighbours are an element's atoms up to 1.25 times as far as its nearest. A Bader charge is left out where the program warned that the basins are ill-defined. A segregation energy is a form's energy less that of the guest's lowest form in the perfect crystal, so a negative one means that the interface binds it. Whether the guest would dissolve or precipitate isn't tested.", "known_errors": "In our tests on 6 cases at interfaces, twice the area moved the lowest segregation energy by 0.04 eV on average (8% of the mean size, and at most 0.11 eV), and the change in the work of separation by 0.07 eV on average (8% of the mean size, and at most 0.18 eV). Harder searches on other potentials found a form over 0.05 eV lower, in the bulk or at the interface, in none of 20 random cases, and on the faces in 4 of 20. None of those tests had a compound wire or SiO2. ", "lab_check": "Too few measurements could be compared to pass or fail our segregation energies at interfaces. Against the only one, a loosely measured enthalpy at Al's interface with Al₂O₃, r²SCAN bound the guest too weakly, by 57% of the measured size.", "clean_interface": {"method": "r²SCAN", "surface_cells_of_wire_and_partner": [10, 18], "angle_between_their_shortest_lattice_vectors_deg": 5.3, "wire_strain_percent": 0, "partner_principal_strains_percent": [-2.2, -4.2], "wire_thickness_A": 12.8, "partner_thickness_A": 9.5, "wire_atoms_in_a_full_layer": 20, "wire_atoms_added_at_the_interface": 0, "wires_outer_layers": [{"atoms": 20, "spacing_from_the_partners_first_layer_A": 2.24}], "pairs_across_the_interface": {"Al-Ti": {"shortest_A": 2.73, "within_3.37_A": {"pairs_per_nm2": 25.4, "mean_A": 2.95}}, "Ru-Ti": {"shortest_A": 2.46, "within_3.67_A": {"pairs_per_nm2": 31.8, "mean_A": 2.91}}}, "work_of_separation_J_m2": 4.82, "work_of_parting_one_layer_within_the_wire_J_m2": 4.22, "found_by": "learned potentials' searches over translations and the number of the wire's formula units, with the lowest forms relaxed in r²SCAN. The orientation and termination were chosen, and the interface was kept sharp."}, "in_the_perfect_crystal": [{"form": "in place of Ru", "r²SCAN": {"site_without_the_guest": {"neighbours": "8 Al at a mean 2.58 Å and 6 Ru at a mean 2.98 Å", "Voronoi_volume_A3": 13.3}, "guest_off_that_site_A": 0.57, "guest_to_neighbours_A": {"Al": [2.34, 2.62, 2.62, 2.62, 2.91, 2.91, 2.92], "Ru": [2.57, 2.58, 2.58]}, "guest_Voronoi_volume_A3": 14.4, "largest_move_of_the_host_A": 0.32, "guest_Bader_charge_e": -1.23, "guest_Hirshfeld_moment_muB": 0.0}, "PBEsol": {"guest_Hirshfeld_moment_muB": 0.0}, "RPBE": {"guest_Hirshfeld_moment_muB": 0.0}}], "at_the_interface": [{"form": "in place of Ru, 0.3 Å from the plane", "such_places_per_nm2": 0.79, "r²SCAN": {"site_without_the_guest": {"neighbours": "2 Ti at a mean 2.51 Å, 6 Al at a mean 2.65 Å and 4 Ru at a mean 3.07 Å", "Voronoi_volume_A3": 14.1}, "guest_off_that_site_A": 1.09, "guest_to_neighbours_A": {"Ti": [2.32, 2.38, 2.42], "Ru": [2.33], "Al": [2.44, 2.5]}, "guest_Voronoi_volume_A3": 14.4, "largest_move_of_the_host_A": 0.3, "guest_Hirshfeld_moment_muB": 0.0, "segregation_energy_eV": -1.2}, "PBEsol": {"guest_Hirshfeld_moment_muB": 0.0}, "RPBE": {"guest_Hirshfeld_moment_muB": 0.0}}, {"form": "in place of Ru, 0.2 Å from the plane", "such_places_per_nm2": 0.79, "r²SCAN": {"site_without_the_guest": {"neighbours": "2 Ti at a mean 2.51 Å, 6 Al at a mean 2.65 Å and 4 Ru at a mean 3.07 Å", "Voronoi_volume_A3": 14.1}, "guest_off_that_site_A": 1.29, "guest_to_neighbours_A": {"Ru": [2.28], "Ti": [2.32, 2.36, 2.42, 2.8], "Al": [2.4, 2.55]}, "guest_Voronoi_volume_A3": 14.1, "largest_move_of_the_host_A": 0.35, "guest_Hirshfeld_moment_muB": 0.0, "segregation_energy_eV": -1.17}}, {"form": "in place of Ru, 0.2 Å from the plane (the roomiest site)", "such_places_per_nm2": 0.79, "r²SCAN": {"site_without_the_guest": {"neighbours": "3 Ti at a mean 2.68 Å, 6 Al at a mean 2.65 Å and 4 Ru at a mean 3.08 Å", "Voronoi_volume_A3": 14.2}, "guest_off_that_site_A": 1.25, "guest_to_neighbours_A": {"Ru": [2.28], "Ti": [2.33, 2.33, 2.43, 2.8], "Al": [2.37, 2.64]}, "guest_Voronoi_volume_A3": 14.1, "largest_move_of_the_host_A": 0.48, "guest_Hirshfeld_moment_muB": 0.0, "segregation_energy_eV": -1.17}}, {"form": "in place of Ru, 0.3 Å from the plane", "such_places_per_nm2": 0.79, "r²SCAN": {"site_without_the_guest": {"neighbours": "3 Ti at a mean 2.66 Å, 6 Al at a mean 2.66 Å and 4 Ru at a mean 3.08 Å", "Voronoi_volume_A3": 14.2}, "guest_off_that_site_A": 1.03, "guest_to_neighbours_A": {"Ru": [2.34], "Ti": [2.34, 2.35, 2.42], "Al": [2.4, 2.59]}, "guest_Voronoi_volume_A3": 14.4, "largest_move_of_the_host_A": 0.42, "guest_Hirshfeld_moment_muB": 0.0, "segregation_energy_eV": -1.15}}, {"form": "in place of Ru, 0.1 Å from the plane", "such_places_per_nm2": 0.79, "r²SCAN": {"site_without_the_guest": {"neighbours": "3 Ti at a mean 2.70 Å, 6 Al at a mean 2.64 Å and 4 Ru at a mean 3.05 Å", "Voronoi_volume_A3": 14.0}, "guest_off_that_site_A": 1.27, "guest_to_neighbours_A": {"Ru": [2.29], "Ti": [2.3, 2.34, 2.44, 2.8], "Al": [2.34, 2.73]}, "guest_Voronoi_volume_A3": 14.2, "largest_move_of_the_host_A": 0.7, "guest_Hirshfeld_moment_muB": 0.0, "segregation_energy_eV": -0.98}}, {"form": "in place of Ru, 0.3 Å from the plane", "such_places_per_nm2": 0.79, "r²SCAN": {"site_without_the_guest": {"neighbours": "3 Ti at a mean 2.68 Å, 6 Al at a mean 2.64 Å and 4 Ru at a mean 3.05 Å", "Voronoi_volume_A3": 14.0}, "guest_off_that_site_A": 1.03, "guest_to_neighbours_A": {"Ti": [2.33, 2.37, 2.41], "Ru": [2.35], "Al": [2.38, 2.66]}, "guest_Voronoi_volume_A3": 14.4, "largest_move_of_the_host_A": 0.59, "guest_Hirshfeld_moment_muB": 0.0, "segregation_energy_eV": -0.96}}, {"form": "in place of Ru, 3.8 Å from the plane (the tightest site)", "such_places_per_nm2": 0.79, "r²SCAN": {"site_without_the_guest": {"neighbours": "8 Al at a mean 2.57 Å and 6 Ru at a mean 3.01 Å", "Voronoi_volume_A3": 13.1}, "guest_off_that_site_A": 0.62, "guest_to_neighbours_A": {"Al": [2.32, 2.6, 2.63, 2.65, 2.71], "Ru": [2.49, 2.52, 2.54]}, "guest_Voronoi_volume_A3": 13.9, "largest_move_of_the_host_A": 0.33, "guest_Bader_charge_e": -1.25, "guest_Hirshfeld_moment_muB": 0.0, "segregation_energy_eV": -0.17}}], "lowest_form": {"segregation_energy_eV": {"r²SCAN": -1.2, "PBEsol": -1.27, "RPBE": -1.13}, "agreement": "The methods agree on the sign. In r²SCAN, PBEsol and RPBE the interface binds the guest. They span 0.14 eV, or 11% of the largest."}, "cohesion": {"method": "The cell is parted between its two materials by 13 Å of vacuum, with a dipole correction, and relaxed. The change in the work of separation is the guest's energy on the faces less that in its lowest form at the interface (Rice and Wang's measure), so a positive one strengthens it and a negative one embrittles it. This is ideal brittle parting, with no plasticity, and it matters only as far as the guest gathers there. r²SCAN relaxed 2 of the potential's forms on the faces. The two materials stay joined at the cell's second interface.", "lab_check": "This sort missed its lab check, of the sign of a guest's effect on adhesion. With the guest in the lowest form that counted on either face, r²SCAN (in some cases r²SCAN+rVV10) had the right sign in 12 of 13 cases where it lowers a measured adhesion, and in 6 of 11 where it raises one (3 of 11 before we found values on oxides' faces unsound, and stopped counting them). With the guest kept on the wire's face those were 9 of 13 and 9 of 11. Most of the measurements are loose, and a bare face can be far more reactive than a real one.", "doubts": ["Some of these results are doubtful; see the notes after them."], "with_the_guest_on_the_face_of_the_wire": {"form": "1.4 Å beyond the outermost plane of the face of RuAl, with one Ru site left empty 1.9 Å away", "r²SCAN": {"site_without_the_guest": {"neighbours": "6 Al at a mean 2.58 Å and 4 Ru at a mean 2.98 Å"}, "guest_off_that_site_A": 1.91, "guest_to_neighbours_A": {"Ru": [2.27], "Al": [2.45, 2.48]}, "largest_move_of_the_host_A": 0.19, "guest_Hirshfeld_moment_muB": 0.0, "change_in_work_function_eV": 0.09, "segregation_energy_eV": -2.84}, "PBEsol": {"guest_Hirshfeld_moment_muB": 0.0}, "RPBE": {"guest_Hirshfeld_moment_muB": 0.0}, "change_in_work_of_separation_eV_per_guest": {"r²SCAN": -1.64, "PBEsol": -1.37, "RPBE": -1.58}, "at_this_coverage": {"r²SCAN": {"J_m2": -0.21, "percent_of_the_clean_work": -4.3}}, "agreement": "The methods agree on the sign. In r²SCAN, PBEsol and RPBE it lowers the work of this parting, which isn't the easiest. They span 0.27 eV, or 16% of the largest."}, "with_the_guest_on_the_face_of_the_other_material": {"form": "1.7 Å beyond the outermost plane of the face of Ti, with one Ru site left empty on the other face", "r²SCAN": {"site_without_the_guest": {"neighbours": "6 Al at a mean 2.58 Å and 4 Ru at a mean 2.98 Å"}, "guest_to_neighbours_A": {"Ti": [2.37, 2.37, 2.68, 2.73]}, "largest_move_of_the_host_A": 0.34, "guest_Hirshfeld_moment_muB": 0.09, "change_in_work_function_eV": 0.16, "segregation_energy_eV": -4.58}, "PBEsol": {"guest_Hirshfeld_moment_muB": 0.0}, "RPBE": {"guest_Hirshfeld_moment_muB": 0.06}, "change_in_work_of_separation_eV_per_guest": {"r²SCAN": -3.39, "PBEsol": -3.05, "RPBE": -3.22}, "at_this_coverage": {"r²SCAN": {"J_m2": -0.43, "percent_of_the_clean_work": -9.0}}, "agreement": "The methods agree on the sign. In r²SCAN, PBEsol and RPBE it lowers the work of separation of the interface. They span 0.34 eV, or 10% of the largest."}, "notes_on_the_results": {"doubts": ["In r²SCAN, PBEsol and RPBE, on the faces, the cell without the guest is magnetic, and the guest can change its moments.", "The clean RuAl parts more easily within itself, so this isn't where the joint would break, and its own atoms may also gain by staying on the other face."]}}, "structure": {"about": "The lowest form at the interface, relaxed in r²SCAN, in Å, from the guest outwards. The interface is normal to z.", "cell": [[8.948, 4.218, 0.0], [-2.983, 12.655, 0.0], [-0.149, -0.954, 22.234]], "atoms": "S 0.00 0.00 0.00; Ti 0.59 1.62 1.56; Ru -2.24 -0.11 -0.64; Ti -1.23 -1.01 1.77; Ti 1.50 -1.25 1.42; Al -0.65 2.12 -1.02; Al -0.65 -2.23 -0.95; Al -0.63 -0.06 -3.00; Ti -2.20 1.69 1.43; Al 2.32 2.00 -1.00; Al 2.46 -2.16 -1.01; Ru 0.87 2.05 -3.02; Al 2.37 -0.07 -2.93; Ru 0.88 -2.18 -3.00; Ti 3.35 1.24 1.44; Ti -0.19 -3.66 1.51; Ru 3.90 -0.07 -0.66; Ti -0.99 0.76 3.85; Ti 1.77 0.39 3.72; Ru -2.12 2.02 -2.96; Ti -3.89 -0.62 1.38; Ru -2.09 -2.16 -2.96; Ru 0.86 4.11 -0.76; Al -3.64 2.04 -0.93; Ti -0.68 4.05 1.25; Ru 0.93 -4.17 -0.67; Ti 0.16 -1.97 3.87; Al -3.64 -2.21 -0.98; Ti 2.24 3.86 1.27; Al -3.62 -0.07 -2.95; Ti 4.22 -1.50 1.38; Ti -2.93 -3.37 1.48; Ru -2.11 4.17 -0.77; Ru -2.09 -4.33 -0.64; Ti 2.60 -3.88 1.33; Ti 0.69 3.14 3.73; Ti -2.77 -1.75 3.83; Ru 0.89 -0.06 -5.05; Al -0.62 4.17 -2.98; Al -0.60 -4.28 -2.93; Ti 2.90 -2.18 3.77; Ru 3.85 2.03 -2.99; Ru 3.88 -2.16 -3.00; Ti -2.17 3.30 3.67; Ti -3.75 0.92 3.79; Ru -2.12 -0.06 -5.07; Al -0.63 2.05 -5.11; Al -0.61 -2.16 -5.12; Al 2.37 4.16 -2.96; Ti -3.57 4.18 1.25; Ru 3.81 4.10 -0.72; Ti -5.10 1.89 1.55; Al 2.40 -4.28 -2.94; Ti 3.44 2.85 3.70; Ru 3.91 -4.25 -0.73; Al 5.42 -2.20 -0.99; Ti -1.55 -4.27 3.82; Ti 4.60 0.15 3.79; Al 2.38 2.05 -5.12; Ti 1.27 -4.51 3.80; Al 2.39 -2.16 -5.12; Ru -5.09 2.05 -2.95; Al -3.58 4.16 -2.98; Al -3.57 -4.28 -2.95; Ru 3.87 -0.06 -5.06; Al -0.58 6.28 -0.88; Ti 0.42 1.40 6.21; Ti -1.90 -5.93 1.46; Ti 0.99 -6.15 1.55; Ti -1.22 -0.92 6.25; Al -0.54 -6.37 -0.93; Ti 1.58 -1.15 6.20; Al -3.60 2.05 -5.08; Ti 0.90 6.30 1.58; Ru -5.05 4.17 -0.76; Al -3.59 -2.17 -5.10; Ru 0.88 4.16 -5.07; Ru 0.89 -4.27 -5.05; Al 2.37 6.25 -0.88; Ti -0.56 5.61 3.85; Ti -2.41 1.60 6.25; Ru -2.10 4.17 -5.07; Ru -2.09 -4.27 -5.05; Ti 5.47 -4.10 1.28; Ru 0.89 6.27 -2.92; Ti 2.33 5.40 3.83; Ti 3.23 1.19 6.14; Ru 0.91 -6.37 -2.94; Ti -5.02 3.53 3.71; Al -0.61 -0.06 -7.15; Ti -0.10 -3.54 6.26; Ti 4.09 -4.70 3.75; Ru -2.07 -6.38 -2.97; Ti -0.76 3.94 6.15; Ti -4.03 -0.71 6.22; Al 5.37 -4.28 -2.97; Ti 2.10 3.75 6.20; Al 2.38 -0.06 -7.16; Ru 0.88 2.05 -7.20; Ru 0.89 -2.16 -7.21; Ti -2.89 -3.28 6.22; Ru 3.86 4.16 -5.06; Ru 3.88 -4.27 -5.06; Ti 4.37 -1.42 6.21; Al 5.38 -2.16 -5.11; Ti 2.69 -3.80 6.20; Ru -2.10 2.05 -7.20; Ru -2.10 -2.17 -7.21; Ti -0.42 -6.83 3.80; Al -3.61 -0.06 -7.16; Al -0.60 6.28 -5.07; Al -0.59 -6.38 -5.09; Ti -3.25 -6.62 3.76; Ti -3.61 4.18 6.17; Ru -5.07 4.16 -5.06; Al -0.61 4.16 -7.18; Al -0.60 -4.27 -7.15; Ti -5.22 1.80 6.28; Al 2.37 6.27 -5.07; Ru 3.87 2.05 -7.21; Ru 3.88 -2.16 -7.21; Al 2.37 4.16 -7.17; Al 2.39 -4.27 -7.15; Ti 1.86 0.53 8.50; Ti -0.94 0.78 8.65; Ti -1.77 -5.90 6.26; Ti 0.16 -1.86 8.59; Ti 1.04 -6.17 6.31; Ti 0.89 6.25 6.30; Ti 0.67 3.03 8.43; Al -3.58 4.16 -7.17; Ru -5.08 2.05 -7.19; Al -3.58 -4.27 -7.16; Ti -2.59 -1.63 8.59; Ti 5.48 -4.05 6.17; Ti 2.86 -2.20 8.51; Ti -2.24 3.24 8.42; Ru 0.89 -0.05 -9.27; Ru -2.11 -0.05 -9.26; Al -0.61 2.05 -9.30; Ti -3.81 0.96 8.71; Ru 0.89 6.27 -7.18; Al -0.60 -2.16 -9.32; Ti 3.55 2.81 8.51; Ti 4.61 0.26 8.47; Ti -1.61 -4.31 8.56; Ru -2.09 6.27 -7.19; Ti 1.15 -4.58 8.59; Al 2.37 2.05 -9.33; Ru -2.09 -6.38 -7.20; Al 2.39 -2.16 -9.33; Ru 3.88 -0.05 -9.29; Al -3.60 2.06 -9.28; Ru 0.87 4.16 -9.30; Al -3.60 -2.16 -9.33; Ru 0.91 -4.27 -9.26; Ti -0.64 5.50 8.72; Ru -2.09 4.17 -9.31; Ru -2.09 -4.27 -9.28; Ti 2.25 5.33 8.73; Ti -5.14 3.42 8.47; Ti 3.93 -4.82 8.55; Ru 0.70 1.06 10.66; Ru 3.85 4.16 -9.28; Ru 3.90 -4.26 -9.27; Al 5.38 -2.15 -9.33; Ru -2.28 1.08 10.73; Al -0.81 -0.99 10.99; Ti -0.52 -6.94 8.65; Ru 0.75 -3.10 10.64; Al 2.21 -1.00 10.94; Al -0.59 6.27 -9.28; Al 2.39 8.38 -7.16; Al -0.59 -6.37 -9.31; Ru 3.70 1.11 10.61; Ru -2.25 -3.08 10.64; Ti -3.33 -6.70 8.51; Al -0.76 3.21 10.88; Ru -5.06 4.18 -9.30; Al 2.38 6.28 -9.27; Al 2.19 3.21 10.92; Al -3.79 -0.99 10.97; Ru 3.74 -3.12 10.60; Al -3.71 3.23 10.89; Ru -5.23 1.10 10.75; Ru 0.76 5.33 10.75; Al -0.69 -5.21 10.98; Ru -2.20 5.35 10.72; Al 2.30 -5.23 10.98; Al -3.72 -5.21 10.93; Ru -2.21 -7.28 10.64; Al 2.28 7.44 10.93"}, "run_times": ["relaxations with the learned potential PET-MAD, which propose the guest's sites, 3 runs (128 to 192 atoms): 57 to 586 s each on 16 vCPUs (AMD EPYC, Intel Xeon).", "r²SCAN relaxation, 16 runs (128 to 192 atoms): 93 to 2,803 s each on 8 vCPUs (AMD EPYC, AMD EPYC 9755, Intel Xeon).", "r²SCAN single point, with a search for lower electronic states, in the DFT code, 10 runs (128 to 192 atoms): 162 to 3,715 s each on 16 vCPUs (AMD EPYC, AMD EPYC 9755, Intel Xeon).", "PBEsol stresses of the perfect crystal, for its lattice, in the DFT code (2 atoms): 5 s on 16 vCPUs (AMD EPYC).", "PBEsol single point, with a search for lower electronic states, in the DFT code (128 atoms): 126 s on 16 vCPUs (Intel Xeon).", "PBEsol single point, with a search for lower electronic states, in the DFT code, 3 runs (128 to 192 atoms): 17 to 47 s each on one H200.", "RPBE stresses of the perfect crystal, for its lattice, in the DFT code (2 atoms): 5 s on 16 vCPUs (AMD EPYC).", "RPBE single point, with a search for lower electronic states, in the DFT code (128 atoms): 125 s on 16 vCPUs (AMD EPYC).", "RPBE single point, with a search for lower electronic states, in the DFT code, 4 runs (128 to 192 atoms): 21 to 36 s each on one H100.", "PBEsol single point, with a search for lower electronic states, in the DFT code, 3 runs (192 atoms): 25 to 61 s each on one H100.", "RPBE single point, with a search for lower electronic states, in the DFT code, 2 runs (192 atoms): 24 to 33 s each on one H200.", "r²SCAN relaxation (192 atoms): 27 s on one H200.", "r²SCAN relaxation, 3 runs (192 atoms): 40 to 55 s each on one H100.", "r²SCAN single point, with a search for lower electronic states, in the DFT code (192 atoms): 59 s on one H200.", "r²SCAN single point, with a search for lower electronic states, in the DFT code, 2 runs (192 atoms): 70 s each on one H100."]}